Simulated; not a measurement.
{"formula": "VOCl", "space_group": "Pmmn", "property": "the gap in a hybrid made for molecules, with unscreened exchange at long range", "method": {"name": "a long-range corrected hybrid, starting from the crystal as relaxed in r²SCAN+U+rVV10 (U = 1 eV on V)", "program": "dft", "settings": {"hybrid": "LC-wPBE"}, "run_in": "LC-ωPBE", "as_run": ["The DFT code calculated the crystal as relaxed in r²SCAN+U+rVV10, with no atom moved and in its magnetic order, in LC-ωPBE, which has no exact exchange at short range and 100% at long range, on PBE."], "in_general": "CAM-B3LYP (Yanai et al., 2004) and LC-ωPBE (Vydrov and Scuseria, 2006) lack a crystal's screening. Spin–orbit coupling and zero-point motion are left out. Allowing for those, in our tests CAM-B3LYP's gaps were 1 to 3 eV too wide in semiconductors and main-group oxides, and LC-ωPBE's 4 to 5, reaching 5 and 7 with partly filled d shells. CAM-B3LYP was within about 1 eV in alkali halides and alkaline-earth fluorides. The DFT code gives the levels and the moments. Our own scripts find the band edges, taking levels between the k-mesh's points from a like hybrid of shorter range."}, "structure": {"origin_choice": 2, "cell": {"a": 3.31, "b": 3.753, "c": 7.917}, "sites": [["V", "2a", 0.25, 0.25, 0.1166], ["O", "2b", 0.25, 0.75, 0.0457], ["Cl", "2b", 0.25, 0.75, 0.6687]], "relaxed_in": "r²SCAN+U+rVV10 (U = 1 eV on V)", "starting_structure": "a measured one from the Crystallography Open Database"}, "values": {"band_gap_by_LC-ωPBE_in_eV": 8.89}, "notes_on_the_results": {"notes": ["The DFT code calculated the crystal as relaxed in r²SCAN+U+rVV10, with no atom moved and in its magnetic order, in LC-ωPBE, which has no exact exchange at short range and 100% at long range, on PBE.", "Band gap (LC-ωPBE): 8.89 eV, indirect. The least direct gap is 8.98 eV. That is in the zone of the magnetic cell, which is twice as large as the crystal's primitive cell and folds its bands. r²SCAN+U+rVV10's own gap is 1.56 eV, and its least direct gap is 1.62 eV.", "Moments in LC-ωPBE: V 1.53 (1.51 before) μB, with a net moment of 0.00 μB per formula unit."]}, "run_times": {"this_calculation": ["LC-ωPBE single point (12 atoms, 40 k-points, spin-polarised): 88 s on 16 vCPUs (AMD EPYC).", "The DFT code, double-range-separated hybrid single point with band energies (12 atoms, 40 k-points, bands at 8 k-points, spin-polarised): 1.8 min on 16 vCPUs (AMD EPYC).", "Together these used 51 vCPU-minutes."]}}